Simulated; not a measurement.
{"series": "Selective deposition: each precursor on a layer of SiMe₂(tBu)(NMe₂) [(tert-butyl)(dimethylamino)dimethylsilane] on bare Mo(110)", "what_changes": "the precursor", "about": "These values are gathered from the members' own records, and the series may have further members that aren't given here. A pair of members is compared in the methods that have both. The methods disagree on it if two put it in opposite orders, each by more than any stated margin, and it's otherwise too close to tell if one is within that margin. Signs are counted likewise. A percentage is null where the mean size is within the margin. Agreement between methods doesn't show that they're right.", "quantities": [{"quantity": "the whole precursor's adsorption energy on the full layer, in eV", "methods_and_checks": ["Plane-wave PAW DFT on slabs in the DFT code. Learned potentials proposed the structures, r²SCAN+rVV10 converged them, and any other method is a single point on those. Energies have no zero-point terms. Each member has the fastest of its searched reactions, by transition-state theory at 250 °C and 10 Pa, so the sort can change along the series. A product can fall back until its by-product leaves, or until a further step uses it up, which is assumed to take a second. An H atom that splits off an arriving molecule on a metal is assumed not to return. The layer is one packing in a small periodic cell, on an ideal slab, and a missing molecule repeats in every cell. A real layer has a range of gaps, and boundaries and dirt, and can spread aside to make room. A co-reactant can also change it, as by hydrolysing a silane's remaining ligands. So these numbers don't say whether a real film grows. No barrier in a layer has been checked against a measurement. Forty cases on layers were searched again, from another seed and with twice the effort. In r²SCAN+rVV10, 76 bound states moved by 0.06 eV on average (5% of the binding), and three were lower by 0.2 to 0.9 eV. 126 reactions' tops moved by 0.15 eV (13% of their mean distance from the gas's level): 12 were lower by 0.2 to 1.3 eV, and 14 higher by 0.2 to 1.0. So the fastest rate at 250 °C moved over a hundredfold on 17 of 75 faces. Both searches share their potentials and their rules for sites, and can miss the same path. These are calculated steps on ideal slabs, and no forecast of whether or where a film grows, even where the methods agree. A rule that we built on such steps called 22 of 50 published cases of selective deposition rightly (44%), where always saying “no selectivity” gets 25."], "members": [{"member": "MoCl₅ [molybdenum pentachloride]", "r²SCAN+rVV10": -3.67, "rev-vdW-DF2": -2.74, "optB88-vdW": -3.08}, {"member": "MoO₂Cl₂ [dichlorodioxomolybdenum]", "r²SCAN+rVV10": -3.61, "rev-vdW-DF2": -3.01, "optB88-vdW": -3.15}], "agreement": {"margin": 0.1, "all methods": {"on_each_member's_sign": {"agree": 2, "disagree": 0}, "on_each_pair's_order": {"agree": 0, "disagree": 0, "too_close_to_tell": 1}}, "rev-vdW-DF2 against r²SCAN+rVV10": {"on_each_member's_sign": {"agree": 2, "disagree": 0}, "on_each_pair's_order": {"agree": 0, "disagree": 0, "too_close_to_tell": 1}, "mean_difference": 0.765, "mean_absolute_difference_as_percent_of_the_mean_size": 21.0, "mean_absolute_difference_in_changes_between_members_as_percent_of_their_mean_size": null}, "optB88-vdW against r²SCAN+rVV10": {"on_each_member's_sign": {"agree": 2, "disagree": 0}, "on_each_pair's_order": {"agree": 0, "disagree": 0, "too_close_to_tell": 1}, "mean_difference": 0.525, "mean_absolute_difference_as_percent_of_the_mean_size": 14.4, "mean_absolute_difference_in_changes_between_members_as_percent_of_their_mean_size": null}}}, {"quantity": "the whole precursor's adsorption energy on the layer with one molecule missing, in eV", "methods_and_checks": ["Plane-wave PAW DFT on slabs in the DFT code. Learned potentials proposed the structures, r²SCAN+rVV10 converged them, and any other method is a single point on those. Energies have no zero-point terms. Each member has the fastest of its searched reactions, by transition-state theory at 250 °C and 10 Pa, so the sort can change along the series. A product can fall back until its by-product leaves, or until a further step uses it up, which is assumed to take a second. An H atom that splits off an arriving molecule on a metal is assumed not to return. The layer is one packing in a small periodic cell, on an ideal slab, and a missing molecule repeats in every cell. A real layer has a range of gaps, and boundaries and dirt, and can spread aside to make room. A co-reactant can also change it, as by hydrolysing a silane's remaining ligands. So these numbers don't say whether a real film grows. No barrier in a layer has been checked against a measurement. Forty cases on layers were searched again, from another seed and with twice the effort. In r²SCAN+rVV10, 76 bound states moved by 0.06 eV on average (5% of the binding), and three were lower by 0.2 to 0.9 eV. 126 reactions' tops moved by 0.15 eV (13% of their mean distance from the gas's level): 12 were lower by 0.2 to 1.3 eV, and 14 higher by 0.2 to 1.0. So the fastest rate at 250 °C moved over a hundredfold on 17 of 75 faces. Both searches share their potentials and their rules for sites, and can miss the same path. These are calculated steps on ideal slabs, and no forecast of whether or where a film grows, even where the methods agree. A rule that we built on such steps called 22 of 50 published cases of selective deposition rightly (44%), where always saying “no selectivity” gets 25."], "members": [{"member": "MoCl₅ [molybdenum pentachloride]", "r²SCAN+rVV10": -7.26, "rev-vdW-DF2": -6.74, "optB88-vdW": -6.74}, {"member": "MoO₂Cl₂ [dichlorodioxomolybdenum]", "r²SCAN+rVV10": -4.99, "rev-vdW-DF2": -4.52, "optB88-vdW": -4.58}], "agreement": {"margin": 0.1, "all methods": {"on_each_member's_sign": {"agree": 2, "disagree": 0}, "on_each_pair's_order": {"agree": 1, "disagree": 0}}, "rev-vdW-DF2 against r²SCAN+rVV10": {"on_each_member's_sign": {"agree": 2, "disagree": 0}, "on_each_pair's_order": {"agree": 1, "disagree": 0}, "mean_difference": 0.495, "mean_absolute_difference_as_percent_of_the_mean_size": 8.1, "mean_absolute_difference_in_changes_between_members_as_percent_of_their_mean_size": 2.2}, "optB88-vdW against r²SCAN+rVV10": {"on_each_member's_sign": {"agree": 2, "disagree": 0}, "on_each_pair's_order": {"agree": 1, "disagree": 0}, "mean_difference": 0.465, "mean_absolute_difference_as_percent_of_the_mean_size": 7.6, "mean_absolute_difference_in_changes_between_members_as_percent_of_their_mean_size": 4.8}}}]}